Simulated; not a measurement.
{"fragment": "cyclo[CH2CH2CH2CH2CHCH]", "formula": "C6H10", "face": "Ti₅Si₃(0001)", "about": "Part of a network of reactions for the thermal atomic layer deposition of Ti5Si3 on itself. The slab was cut from the crystal at rev-vdW-DF2's lattice (a = 7.444, c = 5.105 Å), and is 7.7 Å thick, with its lowest 53% of atoms held and Si and Ti outermost. In rev-vdW-DF2 it had the lowest surface energy of 13 endings of 3 low-index faces that aren't polar, each in its smallest cell, at chemical potentials midway between those of the film's equilibria with its two neighbouring solids. It's a magnet in rev-vdW-DF2, with up to 0.3 μB on an atom, and the learned potentials that proposed its structures take no spin. In rev-vdW-DF2's tests of this slab with Cl, CO and an adatom, a finer k-mesh than the energies' moved an energy of adsorption by up to 0.005 eV (0.2%), and more held layers by 0.08 eV (3.8%), where the percentages are of those energies' mean size. The moments lie in the slab's held underside, and the calculated crystal has none. They vary by a few μB a cell with the method and the k-mesh, at little cost in energy. r²SCAN+rVV10 would make the clean slab a stronger magnet, and 10 meV an atom lower than without spin, but that state isn't used.", "method": "Plane-wave PAW DFT. rev-vdW-DF2 made the structures and vibrations, from starts that learned potentials proposed, and r²SCAN+rVV10, optB88-vdW and RPBE are single points on those structures. optB88-vdW is close kin to rev-vdW-DF2, so their agreement shows little, and RPBE has no dispersion, so it binds large fragments too weakly. A star marks what is adsorbed. Each fragment is alone in its cell on a clean face, where a film that grows is crowded and rough. Energies are electronic, with no zero-point energy unless they say so. The slab is Ti54Si36, with its lowest 48 atoms held, in a cell of 1.44 nm² by 25 Å, with a dipole correction. Its k-mesh is 2×2 shifted for structures and 3×3 shifted for energies, which are extrapolated from a Gaussian smearing of 0.2 eV. Each energy had a search for lower electronic states. rev-vdW-DF2's also tested for a magnet, and the other methods have spin only where it found one. Free molecules and solids were relaxed in rev-vdW-DF2 too, in cells and meshes of their own, and each method has one cutoff for them and the slab. Atoms count as bonded within 1.22 times the sum of their covalent radii plus 0.1 Å, and hollows of different stacking aren't told apart. Wavenumbers are with the slab held still, so by the reduced mass the stretch of a bond to one of its atoms is too low, by up to about half where that atom is much the lighter.", "search": "The learned potential PET-MAD relaxed 112 starts, which were made by docking it at random sites. It then tried 96 changes to the lowest. Another learned potential relaxed 144 more starts. DFT relaxed 5 of the proposed structures.", "known_errors": ["Against 9 binding energies of H, O and small molecules on Ru, Rh and Ir, derived from measurements, the mean absolute error was 0.33 eV (29% of the mean size) in rev-vdW-DF2, 0.49 (43%) in r²SCAN+rVV10, 0.33 (29%) in optB88-vdW and 0.29 (25%) in RPBE. In rev-vdW-DF2, all of them were too strong. RPBE's error is mostly that of NH₃ and two alkanes, which it binds too weakly or not at all. In rev-vdW-DF2, 7 differences between them of over 0.2 eV (0.61 on average) were 25% off, and 100% had the right sign. So rev-vdW-DF2 missed our pass mark (0.2 eV and 25%, with differences under 50% off and 85% right in sign). Trends between faces are barely tested. No measured case had a halogen, a precursor or a large ligand, or was on Mo or a compound.", "A random 75 early fragments were searched again, about three times as hard and from another seed. In rev-vdW-DF2 that found a state over 0.1 eV lower (3% of a mean formation energy) in 6 of them, by at most 0.8 eV. The larger ones among them had had about 50 to 65 starts on PET-MAD, where later ones have 112."], "first_starts_that_became_something_else_on_PET-MAD": {"cyclo[CCH2CH2CH2CH2CH]* + H*": 9, "cyclo[CH2CH2CH2CHCHCH]* + H*": 1}, "adsorption_energy_eV": {"reaction": "cyclo[CH2CH2CH2CH2CHCH](g) → cyclo[CH2CH2CH2CH2CHCH]*", "rev-vdW-DF2": -1.89, "r²SCAN+rVV10": -1.98, "optB88-vdW": -1.77, "RPBE": -0.32, "range": "1.66 eV, 111% of their mean size (0.21 eV without RPBE)", "signs": "agree"}, "formation_energy_eV": {"reaction": "6 CH4(g) → cyclo[CH2CH2CH2CH2CHCH]* + 7 H2(g)", "rev-vdW-DF2": 3.34, "r²SCAN+rVV10": 3.93, "optB88-vdW": 3.44, "RPBE": 5.7, "range": "2.36 eV, 58% of their mean size (0.59 eV without RPBE)", "signs": "agree"}, "desorption": {"about": "Whole, by detailed balance with an ideal gas, assuming that every collision sticks with no barrier, on 15 sites a nm². It may react sooner. The adsorbate's atoms vibrate harmonically on a rigid slab, with imaginary modes and those under 50 cm⁻¹ raised to that, which understates the entropy of what is loosely bound.", "°C": [200, 300, 400], "rev-vdW-DF2_zero_point_change_on_adsorbing_eV": -0.02, "free_energy_of_adsorption_at_10_Pa_eV": {"rev-vdW-DF2": [-0.53, -0.25, 0.04], "r²SCAN+rVV10": [-0.62, -0.34, -0.06], "optB88-vdW": [-0.42, -0.13, 0.15]}, "log10_rate_constant_per_s": {"rev-vdW-DF2": [-1.7, 1.8, 4.2], "r²SCAN+rVV10": [-2.7, 0.9, 3.5], "optB88-vdW": [-0.5, 2.7, 5.0], "range": [2.2, 1.8, 1.5]}, "unbound_at_this_structure_or_too_weakly_bound_for_a_rate_in": ["RPBE"]}, "in_rev-vdW-DF2": {"bonded": "C to 3 Ti; H to 1 Ti (×3); C to 1 Si and 1 Ti; C to 1 Ti (×2)", "bonds_to_the_slab_Å": {"C1–Ti(s)": [2.35, 2.4, 2.44], "H2–Ti(s)": [1.96], "C3–Ti(s)": [2.17], "C3–Si(s)": [2.37], "C5–Ti(s)": [2.53], "H6–Ti(s)": [2.11], "C14–Ti(s)": [2.61], "H16–Ti(s)": [2.09]}, "own_bonds_Å": {"C1–C3": 1.52, "C3–C5": 1.51, "C5–C8": 1.54, "C8–C11": 1.52, "C1–C14": 1.54, "C11–C14": 1.54}, "bader_charge_e": -0.91, "bader_charges_e": {"C1": -0.48, "C3": -0.38, "C5": -0.02, "C8": 0.06, "C11": 0.04, "C14": -0.0}, "work_function_eV": {"clean": 4.54, "with_it": 3.86}, "d_band_centre_of_the_bonded_atoms_when_clean_eV": 0.95, "moment_of_the_cell_μB": {"clean": 2.07, "with_it": 3.01}, "largest_move_of_a_slab_atom_Å": 0.23, "wavenumbers_cm-1": "74 105 150 170 225 242 317 348 442 455 542 605 745 767 834 847 854 924 935 998 1023 1051 1079 1103 1145 1174 1219 1232 1261 1294 1305 1318 1334 1406 1428 1436 1451 1486 2517 2573 2580 2917 2921 2936 2969 2972 2978 2988", "poses_and_their_eV_above_it_on_the_structures_mesh": [["C to 3 Ti; H to 1 Ti (×3); C to 1 Si and 1 Ti; C to 1 Ti (×2)", 0.0], ["C to 1 Si and 1 Ti; C to 3 Ti; H to 1 Ti (×3); C to 1 Ti (×2)", 0.0], ["C to 3 Ti; H to 1 Ti (×2); C to 1 Si and 1 Ti", 0.07], ["C to 1 Ti (×2); C to 3 Ti; H to 1 Ti (×2)", 0.13]], "structure_Å": "C1 0.00 0.00 1.43; H2 -1.10 0.26 1.57; C3 0.71 1.30 1.78; H4 0.08 2.00 2.34; C5 2.06 1.13 2.45; H6 2.86 0.69 1.77; H7 2.46 2.11 2.74; C8 1.95 0.16 3.63; H9 2.93 0.09 4.15; H10 1.23 0.58 4.36; C11 1.52 -1.22 3.17; H12 1.41 -1.90 4.03; H13 2.31 -1.65 2.54; C14 0.20 -1.20 2.38; H15 -0.66 -1.24 3.08; H16 0.10 -2.22 1.88; Ti(s) 0.20 -1.78 -0.16; Ti(s) -1.40 0.71 -0.31; Ti(s) 1.78 0.78 -0.04; Si(s) 0.25 2.80 0.00"}, "doubts": ["Some of these results are doubtful; see the notes after them."], "notes_on_the_results": {"doubts": ["It has no spin in r²SCAN+rVV10, which would make the slab a stronger magnet. Its energy includes rev-vdW-DF2's change with spin less the clean slab's, of -0.02 eV.", "It had the program's warning on its electronic state: unconfirmed state."]}, "run_times": ["a search for a fragment's poses with the learned potential PET-MAD (106 atoms): 1,122 s on 16 vCPUs (AMD EPYC).", "relaxations with a learned potential, and not DFT (106 atoms): 30 s on one shared H100.", "rev-vdW-DF2 relaxation of a slab, 6 runs (90 to 106 atoms): 360 to 1,632 s each on 16 vCPUs (AMD EPYC, Intel Xeon).", "rev-vdW-DF2 single point on a slab, with a search for lower electronic states, 4 runs (90 to 106 atoms): 38 to 9,352 s each on 16 vCPUs (AMD EPYC, Intel Xeon).", "r²SCAN+rVV10 single point on a slab, with a search for lower electronic states, 2 runs (90 to 106 atoms): 334 to 636 s each on 16 vCPUs (Intel Xeon).", "optB88-vdW single point on a slab, with a search for lower electronic states (90 atoms): 889 s on 16 vCPUs (AMD EPYC).", "RPBE single point on a slab, with a search for lower electronic states (90 atoms): 1,175 s on 16 vCPUs (AMD EPYC).", "rev-vdW-DF2 single point on a slab, with a search for lower electronic states, 2 runs (106 atoms): 786 to 825 s each on 32 vCPUs (AMD EPYC).", "rev-vdW-DF2 force constants of an adsorbate by finite differences in the DFT code, 3 runs (106 atoms): 1,342 to 3,163 s each on 16 vCPUs (AMD EPYC, Intel Xeon).", "optB88-vdW single point on a slab, with a search for lower electronic states (106 atoms): 597 s on 32 vCPUs (AMD EPYC).", "RPBE single point on a slab, with a search for lower electronic states (106 atoms): 639 s on 32 vCPUs (AMD EPYC)."]}